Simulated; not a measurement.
{"formula": "RbTlSe2", "space_group": "I4/mcm", "property": "effective masses", "method": {"name": "r²SCAN+rVV10 without spin–orbit coupling or phonons, as the bare bands' conductivity masses, averaged over each edge's carriers at 300 K", "program": "The DFT code and BoltzTraP2 26.3.1", "known_error": "In our tests against HSE06 with spin–orbit coupling, r²SCAN's mean masses were 8% off for the electrons of 12 semiconductors and 13% off for the holes of nine, which were mostly too light."}, "notes": ["A carrier's mass is the harmonic mean over directions.", "The distance to the next band is the least at one k-point, among the states within 0.1 eV of the edge.", "Spin–orbit coupling on its heavy atoms can change the masses markedly.", "Spin–orbit coupling splits a degenerate valence top, and can make the holes' density-of-states mass lighter.", "Coordinates of k are in the reciprocal axes of the conventional cell.", "The remaining notes are on the crystal's structure and ground state.", "The gap in r²SCAN+rVV10 is typically 20 to 30% too narrow, by our tests.", "With spin–orbit coupling a gap in r²SCAN+rVV10 is usually too narrow, so it needn't be nearer the real one than the gap without."], "structure": {"cell": {"a": 8.256, "c": 7.157}, "sites": [["Rb", "4a", 0, 0, 0.25], ["Tl", "4b", 0, 0.5, 0.25], ["Se", "8h", 0.1725, 0.6725, 0]], "relaxed_in": "r²SCAN+rVV10", "starting_structure": "a calculated one, made by putting other elements into a structure from the Materials Project or the Crystallography Open Database and relaxing it with the learned potential PET-OMat"}, "values": {"electron_mass_mₑ": 0.38, "electron_masses_by_direction_mₑ": {"in the ab plane": 0.61, "along c": 0.22}, "electron_density_of_states_mass_mₑ": 0.68, "effective_density_of_conduction_states_at_300_K_per_cm3": 1.4e+19, "conduction_bottom_at": "near k = (0, 0, 0.52)", "distance_to_the_next_conduction_band_eV": 0.98, "hole_mass_mₑ": 1.3, "hole_masses_by_direction_mₑ": {"in the ab plane": 1.2, "along c": 1.4}, "hole_density_of_states_mass_mₑ": 3.2, "effective_density_of_valence_states_at_300_K_per_cm3": 1.4e+20, "valence_top_at": "Γ", "distance_to_the_next_valence_band_eV": 0.0}, "ground_state": {"method": "r²SCAN+rVV10", "program": "dft", "energy_above_hull_meV_per_atom": 0, "magnetic_order": "none"}, "notes_on_the_results": {"notes": ["Two bands meet at the valence top, to within 5 meV."]}, "run_times": {"this_property": ["r²SCAN+rVV10 single point with band energies, 2 runs (8 atoms, 45 k-points): 7 s (bands at 2 k-points) and 11 s (bands at 30 k-points) on 4 vCPUs (AMD EPYC).", "r²SCAN+rVV10 single point with band energies, 5 runs (8 atoms, 45 k-points): from 10 s (bands at 166 k-points) to 18 s (bands at 320 k-points) on 16 vCPUs (AMD EPYC), summing to 66 s.", "BoltzTraP2, band interpolation and Boltzmann transport (8 atoms, 5 bands, 620 irreducible k-points): 15 s on 4 vCPUs (AMD EPYC).", "Together these used 20 vCPU-minutes."]}}